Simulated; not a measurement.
{"formula": "SrPtIrO6", "space_group": "P312", "property": "band gap and magnetic moments under pressure", "method": {"name": "r²SCAN, from cells of slightly less and more volume with the shape and atoms relaxed, at 0 K", "program": "dft", "known_error": "In our tests of r²SCAN on nine mostly stiff crystals without moments, the gap's dE/d ln V was on average 1.0 eV from the measured one and its dE/dP 7 meV per GPa, though a soft crystal's error per GPa can be many times that, and those tests say nothing of a magnet's slopes."}, "notes": ["The slopes leave out spin–orbit coupling, which can change them.", "The remaining notes are on the crystal's structure and ground state.", "The magnetic orders were compared without spin–orbit coupling, which is strong on Ir, and can change which is lowest.", "r²SCAN can choose the wrong magnetic order, or give one to a crystal that really has none."], "caution": "Some of these results are doubtful; see the notes after them.", "structure": {"cell": {"a": 5.242, "c": 5.329}, "sites": [["Sr", "1a", 0, 0, 0], ["Pt", "1d", "1/3", "2/3", 0.5], ["Ir", "1f", "2/3", "1/3", 0.5], ["O", "6l", 0.3734, 0.0083, 0.6988]], "relaxed_in": "r²SCAN", "starting_structure": "a calculated one from the Alexandria database"}, "values": {"gap_slope_with_pressure_meV_per_GPa": -2.8, "gap_slope_with_log_volume_eV": 0.27, "least_direct_gap_slope_with_log_volume_eV": 0.02, "log_moment_slope_with_log_volume": 0.13, "hydrostatic_bulk_modulus_GPa": 95.0}, "ground_state": {"method": "r²SCAN", "program": "dft", "energy_above_hull_meV_per_atom": 0, "band_gap_eV": 0.5, "band_gap_with_spin_orbit_eV": 0.46, "magnetic_order": "antiferromagnetic"}, "notes_on_the_results": {"notes": ["With 2% less and more volume (steps of 0.02 in ln V), and the shape and atoms relaxed, in the same magnetic order, the pressure changes by +1.98 and −1.82 GPa, which is a bulk modulus of 95.0 GPa. Each 1% of volume changes a by 0.14% and c by 0.72%.", "The r²SCAN gap changes by −6 meV when squeezed and by +5 meV when stretched, so dE/d ln V is 0.27 eV and dE/dP is −2.8 meV per GPa.", "The least direct gap changes by −1 meV when squeezed and by 0 meV when stretched, so its dE/d ln V is 0.02 eV and its dE/dP is −0.2 meV per GPa.", "The integral of the spin density's size, which is 0.34 μB per atom, changes by −0.28% when squeezed and by +0.24% when stretched, so d ln m/d ln V is 0.13.", "A slope of under 1 eV in the volume is within the method's error, so even its sign is unsure.", "The remaining notes are on the crystal's structure and ground state.", "Without a U, the gap in r²SCAN of a compound with moments on an open d shell can be several times too narrow."]}, "run_times": {"this_property": ["r²SCAN relaxation in a fixed cell, 5 runs (18 atoms, 196 k-points, spin-polarised): from 18 s (2 steps) to 35 s (3 steps) on 16 vCPUs (AMD EPYC), summing to 2.3 min.", "r²SCAN single point with band energies, 3 runs (18 atoms, 196 k-points, bands at 31 k-points, spin-polarised): 12 to 24 s each on 16 vCPUs (AMD EPYC), summing to 51 s.", "Together these used 50 vCPU-minutes."]}}